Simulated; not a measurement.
{"material": "amorphous SiO₂/largely crystalline HfO₂ with an oxide layer of 75% Gd and 25% Zr", "family": "dipole layers between amorphous silica and largely crystalline hafnia", "design": {"dopant": "Zr", "codopant": "Gd", "share": 75}, "added_cations_1e14_per_cm2": {"Gd": 5.44, "Zr": 1.81}, "method": "Learned potentials made this structure. NEP89 quenched the two films, and PET-MAD relaxed them, and then, with every mass set to 25 u, melted the middle of the stack at 5000 K, held it at 3200 K for 4.5 ps, cooled it to 1400 K in 9 ps and then to 100 K, and relaxed it. r²SCAN in VASP at 420 eV (PAW, Γ point, dipole correction) then relaxed it for up to 12 steps, towards 0.12 eV/Å. Atoms tagged 0 stayed where the potentials put them, and those tagged 2 moved as one body. A threshold shift is the vacuum step of a blank, which is the same stack with a layer of HfO₂, less this stack's. The learned potential is poor for open 4f shells, so it melted Y in place of Gd, and only the DFT relaxation tells the two apart. There Gd is trivalent, with its 4f electrons held in the core, so their levels are left out of the gap. Our DFT code has no PAW file of Eu, Gd or Yb with 4f in the core, so VASP calculated these cells. The undoped ones are our DFT code's.", "check_against_measurements": "This method missed its check: for six elements, differences between mean shifts were 0.32 V off, where 0.25 was allowed and predicting no change gives 0.44. That supports a large change's direction, and not its size. The other quantities are unchecked. Measured with Gd alone, in other stacks: about −0.35 V from a cap of unknown dose, though +0.11 V without the gate's silicon overlayer (Caraveo-Frescas et al., Applied Physics Letters, 2012). No measured shift was compared for Zr.", "limits": "There is no silicon channel, gate metal or fixed charge, and the layer was put at the interface by hand. The potentials have no explicit long-range electrostatics. PET-MAD's energies favour large dipoles more than r²SCAN's do, so it probably exaggerates differences between layers. The slab's free faces can set its gap. The melt's height is fixed by an assumed volume for each oxide, which the added thickness mostly repeats.", "note": "This is one small glass. Its step scatters from glass to glass by 0.6 to 1.2 V, depending on the layer, so only the mean of many is a prediction. A state's shares are of its weight inside VASP's PAW spheres, and another division would give other shares.", "zero_of_the_shifts": "The blank only adds HfO₂ to HfO₂, which should shift nothing, yet its vacuum step lies 0.26 ± 0.05 V from that of the stack with no layer, for an unknown cause. So the zero of these shifts is unsure by about that much, and those from the blank were mostly more negative than the measured ones. This layer's mean shift is negative from the blank and positive from the stack with no layer, so the calculation doesn't show which way it moves a threshold.", "threshold_shift_of_all_cells_V": {"mean": -0.244, "standard_error": 0.07, "cells": 128, "mean_from_the_stack_with_no_layer": 0.021}, "r2SCAN": {"vacuum_step_hafnia_less_silica_eV": -1.351, "slab_gap_eV": 4.497, "highest_filled_state_shares": {"Si": 0.0, "O": 0.94, "Hf": 0.01, "Zr": 0.0, "Gd": 0.05}, "lowest_empty_state_shares": {"Si": 0.0, "O": 0.14, "Hf": 0.54, "Zr": 0.32, "Gd": 0.01}, "threshold_shift_V": -0.275, "largest_force_left_eV_per_angstrom": 0.12, "dopants": {"Gd": {"effective_coordination_number": 5.5, "oxygen_bond_angstrom": 2.289, "share_of_its_oxygens_on_Si": 0.71, "share_of_its_oxygens_on_Hf": 0.33}, "Zr": {"effective_coordination_number": 4.83, "oxygen_bond_angstrom": 2.041, "share_of_its_oxygens_on_Si": 0.22, "share_of_its_oxygens_on_Hf": 0.78}}, "Si_O_Si_bridges": 39, "oxygens_on_one_Si": 18, "O_O_bonds": 0}, "structure_from_the_learned_potentials": {"cell_angstrom": [10.5, 10.5, 29.0], "elements": "Si Si O O Si O O Si O Si Si Si O O O O Si Si O O O O Si O O O O O Si O Si O O O O O Si O Si O Si O O O O O O O O O Si O Si Si Si Si O Si O O O O O Si Si O O O O O O Si O O O O O O Hf O O O O O Hf O O Hf O Hf O O Hf O O O Hf Hf O Hf Hf O O Hf O O O O Hf Hf O Hf Hf Hf O O O O Hf O O O O O O O Hf O Hf Hf O O Hf O O O O Hf Hf Hf O Hf O O O O Zr Gd Gd Gd O O O O Zr O Gd O O Gd Gd O O O O", "tags": "100111101110010111010010101001011010100111000111111010001110000100111010112212212112222221111121121222211212222121211112221111112122212121211122111111111111111111111", "positions_angstrom": [[6.394, 6.198, 15.773], [10.06, 7.42, 6.139], [2.42, 7.739, 7.278], [3.748, 8.159, 9.612], [8.789, 1.07, 11.435], [0.645, 3.462, 9.267], [6.367, 4.16, 10.313], [6.4, 3.985, 6.686], [6.03, 0.014, 10.791], [4.714, 2.877, 13.476], [10.498, 0.821, 15.224], [7.18, 6.887, 5.833], [9.618, 8.591, 7.191], [4.908, 1.492, 12.589], [2.889, 2.609, 8.202], [0.783, 9.596, 9.896], [10.347, 3.477, 10.642], [7.645, 4.651, 9.466], [6.654, 5.325, 5.743], [0.868, 3.991, 11.783], [2.307, 5.9, 5.482], [6.117, 7.909, 5.102], [5.023, 4.733, 10.974], [0.992, 3.598, 6.676], [3.93, 4.258, 9.902], [8.722, 7.001, 5.273], [9.272, 5.919, 12.206], [6.251, 1.048, 8.25], [8.091, 9.01, 7.556], [5.04, 5.84, 14.863], [3.432, 8.661, 8.128], [10.09, 2.019, 11.434], [10.263, 0.834, 20.069], [0.709, 1.144, 8.123], [4.957, 4.115, 12.447], [4.889, 4.062, 7.255], [8.455, 6.859, 11.19], [2.571, 5.163, 7.956], [4.986, 8.916, 5.727], [2.165, 6.5, 10.952], [1.686, 0.273, 9.185], [9.341, 10.071, 11.775], [0.806, 8.001, 5.235], [0.138, 6.085, 6.9], [6.625, 2.439, 6.105], [6.276, 9.765, 13.389], [8.172, 1.255, 9.965], [7.424, 7.719, 12.099], [8.899, 3.96, 10.201], [7.763, 6.209, 9.854], [3.469, 7.373, 10.98], [2.778, 10.134, 8.121], [10.434, 8.983, 11.107], [1.266, 2.675, 8.011], [3.678, 4.028, 8.322], [6.469, 0.862, 6.625], [4.83, 6.361, 11.246], [6.151, 0.497, 12.356], [7.601, 1.302, 12.512], [7.447, 4.266, 7.885], [7.717, 10.283, 6.569], [4.834, 8.659, 7.334], [3.55, 8.438, 5.041], [6.948, 0.3, 9.495], [1.484, 5.181, 6.73], [7.299, 7.582, 7.319], [5.479, 2.803, 14.863], [7.673, 9.429, 9.046], [9.726, 9.885, 15.13], [5.354, 0.035, 5.7], [2.224, 1.087, 10.463], [2.321, 7.546, 5.663], [2.557, 7.951, 20.268], [7.744, 0.968, 20.266], [3.658, 4.404, 23.908], [6.103, 7.898, 23.956], [10.301, 4.291, 16.773], [6.423, 6.146, 22.144], [7.54, 0.898, 22.424], [0.389, 6.009, 18.743], [3.702, 6.143, 21.947], [5.135, 0.857, 20.073], [2.89, 6.188, 18.144], [8.957, 9.646, 21.947], [7.54, 4.397, 22.43], [8.911, 7.898, 23.904], [3.657, 0.899, 23.899], [2.292, 7.895, 22.425], [6.098, 0.894, 23.949], [1.437, 4.39, 18.023], [2.756, 9.823, 18.351], [0.305, 2.94, 18.964], [9.25, 9.601, 19.812], [7.362, 4.92, 15.954], [8.905, 0.9, 23.9], [0.242, 9.568, 18.361], [1.348, 7.871, 18.653], [10.205, 6.146, 23.533], [8.098, 6.63, 18.163], [2.292, 4.397, 22.43], [4.956, 9.644, 23.527], [6.422, 2.648, 22.141], [1.177, 9.647, 22.146], [3.239, 6.332, 15.849], [2.523, 4.399, 20.195], [6.102, 4.393, 23.959], [7.762, 7.916, 20.326], [8.95, 2.651, 21.947], [4.954, 6.145, 23.535], [2.288, 0.898, 22.428], [3.701, 2.654, 21.949], [9.12, 6.265, 19.78], [7.543, 7.896, 22.429], [3.999, 2.649, 19.719], [1.172, 6.146, 22.138], [7.835, 9.669, 18.312], [2.212, 8.067, 16.601], [9.414, 2.059, 15.043], [9.074, 2.573, 19.835], [8.909, 4.404, 23.905], [3.704, 9.644, 21.943], [1.171, 2.647, 22.138], [2.568, 0.911, 20.294], [5.067, 7.78, 19.767], [8.31, 4.41, 20.222], [2.029, 6.667, 14.314], [1.208, 0.946, 18.617], [8.103, 2.319, 17.983], [10.204, 9.646, 23.534], [3.954, 5.95, 19.858], [0.853, 7.894, 23.955], [0.848, 0.898, 23.957], [4.954, 2.647, 23.534], [5.075, 4.369, 19.728], [0.852, 4.394, 23.955], [5.166, 2.178, 17.892], [3.661, 7.897, 23.898], [6.695, 7.964, 18.515], [10.202, 2.647, 23.532], [4.009, 9.653, 19.905], [10.32, 7.922, 20.142], [3.864, 9.351, 16.64], [6.428, 9.645, 22.136], [8.951, 6.148, 21.947], [9.571, 7.812, 10.465], [2.599, 4.474, 16.284], [8.682, 3.438, 16.316], [0.884, 6.055, 12.548], [8.319, 8.941, 13.852], [1.808, 1.982, 12.363], [3.408, 0.332, 15.582], [0.621, 8.44, 12.482], [2.645, 2.562, 18.185], [7.122, 7.418, 14.927], [6.552, 0.908, 18.554], [0.805, 1.133, 16.614], [2.166, 8.978, 14.019], [4.132, 8.264, 14.972], [1.077, 0.666, 13.945], [5.457, 7.573, 13.267], [3.688, 2.471, 16.12], [5.608, 6.886, 17.077], [5.355, 9.687, 18.005], [3.584, 8.374, 12.275], [3.123, 2.892, 13.822]]}, "structure_after_r2SCAN": {"cell_angstrom": [10.5, 10.5, 29.0], "elements": "Si Si O O Si O O Si O Si Si Si O O O O Si Si O O O O Si O O O O O Si O Si O O O O O Si O Si O Si O O O O O O O O O Si O Si Si Si Si O Si O O O O O Si Si O O O O O O Si O O O O O O Hf O O O O O Hf O O Hf O Hf O O Hf O O O Hf Hf O Hf Hf O O Hf O O O O Hf Hf O Hf Hf Hf O O O O Hf O O O O O O O Hf O Hf Hf O O Hf O O O O Hf Hf Hf O Hf O O O O Zr Gd Gd Gd O O O O Zr O Gd O O Gd Gd O O O O", "tags": "100111101110010111010010101001011010100111000111111010001110000100111010112212212112222221111121121222211212222121211112221111112122212121211122111111111111111111111", "positions_angstrom": [[6.526, 6.383, 15.725], [10.06, 7.42, 6.139], [2.42, 7.739, 7.278], [3.728, 8.165, 9.604], [8.844, 1.137, 11.359], [0.653, 3.492, 9.249], [6.355, 4.22, 10.23], [6.4, 3.985, 6.686], [6.074, 0.07, 10.796], [4.866, 3.013, 13.426], [10.651, 1.034, 15.138], [7.18, 6.887, 5.833], [9.618, 8.591, 7.191], [4.991, 1.62, 12.537], [2.889, 2.609, 8.202], [0.847, 9.592, 9.901], [10.356, 3.54, 10.62], [7.66, 4.7, 9.442], [6.654, 5.325, 5.743], [0.86, 4.087, 11.758], [2.307, 5.9, 5.482], [6.117, 7.909, 5.102], [5.042, 4.806, 10.93], [0.992, 3.598, 6.676], [3.916, 4.262, 9.915], [8.722, 7.001, 5.273], [9.19, 6.0, 12.247], [6.251, 1.048, 8.25], [8.091, 9.01, 7.556], [5.157, 6.013, 14.845], [3.432, 8.661, 8.128], [10.147, 2.069, 11.378], [10.44, 1.156, 19.912], [0.709, 1.144, 8.123], [5.129, 4.252, 12.424], [4.889, 4.062, 7.255], [8.455, 6.932, 11.158], [2.571, 5.163, 7.956], [4.986, 8.916, 5.727], [2.114, 6.578, 11.015], [1.707, 0.282, 9.171], [9.36, 10.127, 11.674], [0.806, 8.001, 5.235], [0.138, 6.085, 6.9], [6.625, 2.439, 6.105], [6.363, 9.893, 13.398], [8.205, 1.301, 9.896], [7.452, 7.883, 11.994], [8.904, 4.018, 10.2], [7.774, 6.26, 9.827], [3.439, 7.424, 10.99], [2.778, 10.134, 8.121], [10.453, 9.008, 11.084], [1.266, 2.675, 8.011], [3.678, 4.028, 8.322], [6.469, 0.862, 6.625], [4.803, 6.421, 11.198], [6.223, 0.598, 12.341], [7.681, 1.391, 12.455], [7.447, 4.266, 7.885], [7.717, 10.283, 6.569], [4.834, 8.659, 7.334], [3.55, 8.438, 5.041], [6.977, 0.321, 9.485], [1.484, 5.181, 6.73], [7.299, 7.582, 7.319], [5.652, 2.915, 14.794], [7.689, 9.438, 9.048], [9.912, 10.077, 15.087], [5.354, 0.035, 5.7], [2.286, 1.112, 10.413], [2.321, 7.546, 5.663], [2.758, 8.264, 20.1], [7.94, 1.294, 20.106], [3.88, 4.731, 23.723], [6.325, 8.226, 23.771], [10.49, 4.564, 16.611], [6.645, 6.474, 21.959], [7.762, 1.226, 22.239], [0.571, 6.32, 18.576], [3.924, 6.471, 21.763], [5.334, 1.158, 19.92], [3.063, 6.527, 17.988], [9.179, 9.973, 21.762], [7.762, 4.725, 22.245], [9.133, 8.226, 23.72], [3.879, 1.227, 23.714], [2.513, 8.223, 22.241], [6.32, 1.221, 23.764], [1.594, 4.685, 17.906], [2.947, 10.116, 18.207], [0.478, 3.242, 18.816], [9.445, 9.923, 19.644], [7.496, 5.113, 15.889], [9.126, 1.228, 23.715], [0.438, 9.896, 18.23], [1.522, 8.19, 18.508], [10.427, 6.474, 23.348], [8.325, 6.988, 17.98], [2.514, 4.725, 22.245], [5.178, 9.972, 23.342], [6.644, 2.976, 21.957], [1.399, 9.974, 21.961], [3.373, 6.584, 15.803], [2.719, 4.746, 20.03], [6.324, 4.721, 23.774], [7.962, 8.234, 20.15], [9.172, 2.979, 21.763], [5.176, 6.472, 23.35], [2.51, 1.226, 22.243], [3.923, 2.982, 21.764], [9.316, 6.586, 19.6], [7.765, 8.223, 22.244], [4.207, 2.974, 19.569], [1.394, 6.473, 21.954], [8.023, 9.99, 18.165], [2.319, 8.382, 16.467], [9.564, 2.255, 14.916], [9.256, 2.888, 19.679], [9.131, 4.731, 23.72], [3.926, 9.971, 21.758], [1.393, 2.974, 21.953], [2.773, 1.208, 20.135], [5.264, 8.106, 19.606], [8.511, 4.736, 20.046], [2.084, 6.832, 14.333], [1.398, 1.257, 18.501], [8.297, 2.61, 17.841], [10.426, 9.973, 23.35], [4.153, 6.288, 19.686], [1.075, 8.222, 23.77], [1.069, 1.226, 23.772], [5.175, 2.974, 23.35], [5.249, 4.701, 19.554], [1.074, 4.722, 23.771], [5.334, 2.499, 17.783], [3.882, 8.225, 23.713], [6.896, 8.28, 18.362], [10.424, 2.974, 23.348], [4.213, 9.967, 19.744], [10.509, 8.237, 19.965], [4.026, 9.609, 16.517], [6.649, 9.972, 21.951], [9.172, 6.476, 21.762], [9.639, 7.804, 10.436], [2.748, 4.722, 16.221], [8.872, 3.68, 16.167], [0.836, 6.117, 12.646], [8.483, 9.068, 13.796], [1.963, 2.136, 12.273], [3.54, 0.536, 15.433], [0.539, 8.512, 12.53], [2.808, 2.855, 18.102], [7.257, 7.581, 14.859], [6.738, 1.221, 18.399], [0.996, 1.426, 16.489], [2.175, 9.13, 14.03], [4.245, 8.425, 14.923], [1.202, 0.85, 13.85], [5.536, 7.7, 13.186], [3.79, 2.697, 16.03], [5.792, 7.104, 17.032], [5.548, 9.99, 17.826], [3.584, 8.456, 12.251], [3.269, 3.095, 13.756]]}, "run_times": ["melt and quench of 2 cells with the learned potential PET-MAD, 64 runs (165 atoms): 2,067 to 12,737 s each on 4 vCPUs (AMD EPYC, Intel Xeon).", "r²SCAN relaxation in VASP, 128 runs (165 atoms): 1,001 to 4,158 s each on 16 vCPUs (AMD EPYC, Intel Xeon).", "HSE06 single point in VASP, 4 runs (165 atoms): 1,374 to 1,859 s each on 16 vCPUs (AMD EPYC, Intel Xeon)."]}